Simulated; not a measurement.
{"formula": "YPd5Al7", "space_group": "Imm2", "property": "optical response and colour of a metal", "method": {"name": "r²SCAN", "program": "dft", "known_error": "In our tests on 21 metals, its reflectance near 633 nm missed the measured one by 4 percentage points in the median, but by 19 to 28 in copper, TiN and AuAl₂, and in an earlier test by 38 in VN."}, "notes": ["The spectrum is that of independent particles, without local fields or spin–orbit coupling. The free electrons' damping isn't calculated, but taken as 0.1 eV. The transitions between bands are smeared by 0.1 eV, and their lifetimes, which would smooth peaks and dips, are left out.", "A reflectance is a flat surface's at normal incidence, and the colour is that of its mirror reflection in daylight. They and ε are means over polarisations. The film is free-standing and has that mean ε, and the sunlight is AM1.5G. The sphere is far smaller than the wavelength, and a value for a range is a mean over photon energy.", "The lowest plasmon is taken as the first energy at which ε₁ rises through zero with an ε₂ under 2, or under 5 if that zero is sharp. The strongest peak of energy loss can lie far higher. Over 8 eV ε₁ often grazes zero, so the plasmon can be many eV wide, and another zero could have counted. Its energy hasn't been tested against measurement."], "values": {"unscreened_plasma_energy_of_free_electrons_eV": 3.18, "least_unscreened_plasma_energy_over_polarisations_eV": 2.46, "polarisation_of_plasmon_and_onset": "along c", "lowest_plasmon_eV": 15.52, "interband_onset_eV": null, "reflectance_percent": {"450 nm": 46, "550 nm": 55, "633 nm": 60, "650 nm": 61}, "permittivity_at_633_nm": {"ε1": -6.5, "ε2": 17}, "interband_ε2": {"0.5 eV": 119, "0.75 eV": 73, "1 eV": 42, "1.25 eV": 34, "1.5 eV": 24, "2 eV": 16, "3 eV": 13, "5 eV": 7.7}, "plasmonic_quality_−ε1/ε2_at_633_nm": 0.39, "colour_CIELAB": {"L*": 79, "a*": 3, "b*": 9, "C*": 10}, "sunlight_absorbed_by_an_opaque_piece_percent": 38, "daylight_through_a_10_nm_film_percent": 31, "width_of_hyperbolic_range_eV": 0.0, "absorption_of_a_small_sphere_in_water_um2_per_um3": {"400 to 700 nm": 19, "700 to 1350 nm": 4.7}, "mean_interband_ε2_from_800_to_2500_nm": 53}, "structure": {"cell": {"a": 5.347, "b": 9.024, "c": 8.661}, "sites": [["Y", "2a", 0, 0, 0], ["Pd", "2b", 0, 0.5, 0.2824], ["Pd", "8e", 0.2486, 0.2675, 0.749], ["Al", "2a", 0, 0, 0.3564], ["Al", "2a", 0, 0, 0.6581], ["Al", "2b", 0, 0.5, 0.731], ["Al", "4d", 0, 0.2888, 0.4924], ["Al", "4d", 0, 0.3491, 0.0171]], "relaxed_in": "r²SCAN", "starting_structure": "a calculated one from the Alexandria database"}, "ground_state": {"method": "r²SCAN", "program": "dft", "energy_above_hull_meV_per_atom": 104, "magnetic_order": "none"}, "notes_on_the_results": {"notes": ["The free electrons' plasma energy is 3.18 eV (2.7 along a, 2.5 along b and 4.1 along c). The plasmon is given for light polarised along c, where the crystal conducts best. That polarisation's ε₁ first rises through zero at 2.88 eV, but with an ε₂ of 12 that is too damped to count as a plasmon. The lowest zero that is sharp, or has little loss, is the plasmon at 15.52 eV.", "For light polarised along c, the ε₂ of the transitions between bands is already over 1 at 0.3 eV, the lowest energy that is looked at, so no onset is given. A clear window, in which it stays under 1 just above the plasmon, is looked for only where the plasmon lies under 5 eV.", "At 633 nm, depending on the polarisation, it reflects 55% along a, 61% along b and 63% along c, a contrast of 8 points.", "The absorption of a small sphere of it in water has no strong, clear peak between 0.5 and 5 eV, but rises to 66 μm² per μm³ by 5 eV. The sphere's plasmon needs ε₁ near −3.5 and a small ε₂.", "From 2.99 eV to 3.84 eV, ε₁ is negative for one polarisation and positive for another, and that is the widest of several such stretches. But to count as hyperbolic it has to be larger in size than ε₂ in both, and no such range is 0.05 eV wide. Within that stretch it comes nearest at 3.11 eV, where ε is 1.1 + 12i along a, 0.05 + 12i along b and −1.2 + 14i along c."]}, "run_times": {"this_property": ["r²SCAN single point with independent-particle optics (13 atoms, 320 k-points, 80-point k-mesh for the optics, 155 bands, k·p interpolation between the k-points): 1.8 min on 4 vCPUs (AMD EPYC)."]}}